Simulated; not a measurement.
{"formula": "Sr2CuAuAs2", "space_group": "P-6m2", "property": "electric field gradients and quadrupole couplings", "method": {"name": "r²SCAN", "program": "dft", "known_error": "These runs use's own PAW data, which differ from the ground state's."}, "notes": ["The gradients are for atoms at rest. Vzz is the tensor's principal value of largest size. A coupling is the size of eQVzz/h, for the isotope's tabulated quadrupole moment Q (Stone, IAEA, INDC(NDS)-0833, 2021). A site's number counts its element's sites in the structure's order.", "Spin–orbit coupling is left out, which can move the gradients at and beside Au. In our tests it moved some heavy elements' by next to nothing, and Bi's in Bi₂Se₃ by over half."], "caution": "Some of these results are doubtful; see the notes after them.", "values": {"sites": {"Sr": {"Vzz_1e21_V_per_m2": -1.0, "asymmetry": 0.0, "isotope": "87Sr", "quadrupole_coupling_size_MHz": 7.36, "highest_NQR_line_MHz": 1.23}, "Cu": {"Vzz_1e21_V_per_m2": 8.83, "asymmetry": 0.0, "isotope": "63Cu", "quadrupole_coupling_size_MHz": 47.0, "highest_NQR_line_MHz": 23.5}, "Au": {"Vzz_1e21_V_per_m2": 52.8, "asymmetry": 0.0, "Vzz_axis": "along c", "isotope": "197Au", "quadrupole_coupling_size_MHz": 698, "highest_NQR_line_MHz": 349}, "As1": {"Vzz_1e21_V_per_m2": -12.9, "asymmetry": 0.0, "isotope": "75As", "quadrupole_coupling_size_MHz": 96.7, "highest_NQR_line_MHz": 48.4}, "As2": {"Vzz_1e21_V_per_m2": -8.35, "asymmetry": 0.0, "isotope": "75As", "quadrupole_coupling_size_MHz": 62.8, "highest_NQR_line_MHz": 31.4}}}, "structure": {"cell": {"a": 4.388, "c": 8.526}, "sites": [["Sr", "2g", 0, 0, 0.2473], ["Cu", "1c", "1/3", "2/3", 0], ["Au", "1f", "2/3", "1/3", 0.5], ["As", "1d", "1/3", "2/3", 0.5], ["As", "1e", "2/3", "1/3", 0]], "relaxed_in": "r²SCAN", "starting_structure": "a calculated one from the Open Quantum Materials Database"}, "ground_state": {"method": "r²SCAN", "program": "dft", "energy_above_hull_meV_per_atom": 21, "magnetic_order": "none"}, "notes_on_the_results": {"notes": ["By Löwdin's projections in the DFT code, Au's d orbitals hold 9.63 electrons, and dxy + dx²−y² − (dxz + dyz)/2 − dz² is −0.04, with z along the axis of Vzz. These counts move charge from anions to cations, so they compare only between sites with like neighbours, and to about 0.03 electron. A positive imbalance makes Vzz more positive, but uneven p orbitals, which aren't counted, often outweigh it.", "The gradient at Au is less sure than the known error says. Those of linear gold(I) were 11 to 38% too small, and those of square-planar gold(III) up to 1.9 mm/s off, most of all where the measured one is near zero.", "At Sr, Cu, As1 and As2, a coarser mesh of k-points may change the gradient by up to a quarter, or by 0.04 × 10²¹ V/m² where it is small."]}, "run_times": {"this_property": ["r²SCAN single point with electric field gradients (6 atoms, 3,610 k-points): 1.8 min on 4 vCPUs (Intel Xeon).", "r²SCAN single point with electric field gradients on a coarser k-mesh as a check (6 atoms, 1,800 k-points): 46 s on 4 vCPUs (Intel Xeon).", "r²SCAN single point (6 atoms, 726 k-points): 28 s on 4 vCPUs (AMD EPYC).", "Together these used 12 vCPU-minutes."]}}